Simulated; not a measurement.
{"formula": "HfCr2", "space_group": "Fd-3m", "property": "surface energy and work function", "of": {"face": "(1 1 0)", "terminations": ["half a plane of Cr, with HfCr at 1.26 Å beneath it as cut", "half a plane of Cr, with HfCr at 1.26 Å beneath it as cut"]}, "method": {"name": "r²SCAN on a slab", "program": "dft", "known_error": "In our r²SCAN tests on four faces of Fe and Ni, work functions were 0.25 to 1.0 eV too low, and Fe's mean surface energy matched measurement; other magnets' are untested."}, "notes": ["The slab was started in the crystal's magnetic order, and no other was tried at the face.", "The surface stress is rough: in our test on one face of a metal, it went from 0.8 to 1.9 N/m with the mesh and the thickness.", "The moments are sizes, for each element's outermost atoms, however deep those lie. Each is within a sphere whose radius is about 0.4 of its atom's shortest bond, so a change in that bond at the face changes the value by that alone.", "The cut leaves half of one plane on each side, and a face that ends in a whole plane can have very different values.", "The cut breaks 37.5 Hf–Cr (2.94 to 3.05 Å), 16.1 Cr–Cr (2.52 to 2.60 Å) and 5.4 Hf–Hf (3.13 Å) bonds per nm², for the two new faces together.", "The slab's two sides end in the same planes, but their atoms may lie differently, so its energy and stress are their means, and any pair of numbers has one for each.", "The slab is bare and stoichiometric. A learned potential (PET-OMat) chose its cut and starting positions, from which r²SCAN relaxed it, with its middle held. A reconstruction may have been missed, and no other thickness was tried.", "The values leave out spin–orbit coupling.", "The remaining notes are on the crystal's structure and ground state.", "r²SCAN puts the magnetic metals Cr, Fe and Co too low in energy beside many of their compounds, so one that has been made can seem unstable, most of all where that element is among its competing phases.", "r²SCAN can give a metal moments that are too large, or that the real one lacks, and can choose the wrong order."], "caution": "The crystal's structure or ground state is in some doubt; see the notes after the results.", "values": {"mean_surface_energy_J_per_m2": 2.24, "work_function_eV": [3.88, 3.74], "mean_tensile_surface_stress_averaged_over_directions_N_per_m": 0.0, "outer_atoms_move_out_from_slab_middle_A": [{"Cr": 0.1}, {"Cr": 0.12}], "moment_within_spheres_of_topmost_atoms_μB": [{"Cr": 3.49}, {"Cr": 3.59}], "their_moment_within_spheres_in_the_crystal_μB": [{"Cr": 2.1}, {"Cr": 2.1}]}, "structure": {"origin_choice": 2, "cell": {"a": 7.223}, "sites": [["Hf", "8a", 0.125, 0.125, 0.125], ["Cr", "16d", 0.5, 0.5, 0.5]], "relaxed_in": "r²SCAN", "starting_structure": "a calculated one from the Materials Project", "slab": {"atoms": 72, "thickness_A": 15.1, "surface_cell": {"a": 5.04, "b": 14.84, "gamma": 90.0}}}, "ground_state": {"method": "r²SCAN", "program": "dft", "energy_above_hull_meV_per_atom": 85, "magnetic_order": "antiferromagnetic"}, "notes_on_the_results": {"notes": ["Another cut of this face gives 2.2 J/m², as the mean of its two sides.", "Another cut of this face gives 2.24 J/m².", "The remaining notes are on the crystal's structure and ground state.", "In its magnetic order, a distortion strains the crystal by up to 2.7% and shifts atoms by up to 0.03 Å, which is averaged out in the structure that is given."]}, "run_times": {"this_property": ["The learned potential PET-OMat, first guess at the structure, which DFT may not use (12 atoms): 11 s on 4 vCPUs (Intel Xeon).", "The learned potential PET-OMat, screening and relaxations of candidate slabs, 4 runs (at most 96 atoms): from 47 s (1 face) to 5.1 min (7 faces) on 16 vCPUs (AMD EPYC), summing to 10 min.", "r²SCAN relaxation in a fixed cell, 6 runs (spin-polarised, cell with vacuum): from 4.6 min (24 atoms, 64 k-points, 8 steps) to 14 min (72 atoms, 24 k-points, 9 steps) on 16 vCPUs (AMD EPYC), summing to 55 min.", "r²SCAN relaxation in a fixed cell (72 atoms, 20 k-points, spin-polarised, cell with vacuum, 8 steps): 12 min on 32 vCPUs (AMD EPYC).", "r²SCAN single point, 12 runs (spin-polarised): from 40 s (12 atoms, 1,089 k-points) to 13 min (72 atoms, 42 k-points, cell with vacuum) on 16 vCPUs (AMD EPYC), summing to 64 min.", "r²SCAN single point, 2 runs (12 atoms, spin-polarised): 6 s (1,144 k-points) and 8 s (1,232 k-points) on one H100 GPU.", "Together these used 41 vCPU-hours and 15 s of an H100.", "These runs were for 7 cuts of its faces together."]}}